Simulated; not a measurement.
{"formula": "FeAl2", "space_group": "Fd-3m", "property": "plasma frequency and Fermi velocity", "method": {"name": "r²SCAN", "program": "The DFT code and BoltzTraP2 26.3.1", "known_error": "In our tests on 28 metals, its plasma frequencies missed the measured ones by 13% in the median and were mostly too high, most of all in the magnets Fe and FeSn, at 1.7 and 2.6 times the measured."}, "notes": ["BoltzTraP2 interpolated the bands from 35 irreducible k-points. The sums over the Fermi surface are at 300 K, without spin–orbit coupling. The plasma frequency is Drude's, unscreened. All electrons are taken to have one mean free path λ, which isn't calculated. Correlations that make electrons heavier are left out.", "These are the figures of the magnetic order that is given, and can change much with that order.", "The remaining notes are on the crystal's structure and ground state.", "r²SCAN puts the magnetic metals Cr, Fe and Co too low in energy beside many of their compounds, so one that has been made can seem unstable, most of all where that element is among its competing phases.", "r²SCAN can give a metal moments that are too large, or that the real one lacks, and can choose the wrong order."], "structure": {"origin_choice": 2, "cell": {"a": 10.94}, "sites": [["Fe", "32e", 0.217, 0.217, 0.217], ["Al", "16c", 0, 0, 0], ["Al", "48f", 0.4248, 0.125, 0.125]], "relaxed_in": "r²SCAN", "starting_structure": "a calculated one from the Open Quantum Materials Database"}, "values": {"plasma_frequency_eV": 1.16, "rms_fermi_velocity_1e5_m_per_s": 1.03, "resistivity_times_mean_free_path_1e-16_ohm_m2": 41.2}, "ground_state": {"method": "r²SCAN", "program": "dft", "energy_above_hull_meV_per_atom": 69, "magnetic_order": "antiferromagnetic"}, "notes_on_the_results": {"notes": ["On their own k-mesh, these sums have 0.66 states per eV and atom at the Fermi level.", "The remaining notes are on the crystal's structure and ground state.", "The crystal lies 69 meV per atom above another structure of this formula, one built by analogy with a form of RuAl₂, in space group I4/mmm."]}, "run_times": {"this_property": ["r²SCAN single point with band energies, 3 runs (24 atoms, 7×7×7 k-mesh, spin-polarised): from 19 s (bands at 16 k-points) to 90 s (bands at 320 k-points) on 16 vCPUs (AMD EPYC), summing to 2.1 min.", "BoltzTraP2, band interpolation and Boltzmann transport, 2 runs (24 atoms, 16 bands): 5 s (16 irreducible k-points) and 5 s (35 irreducible k-points) on 4 vCPUs (AMD EPYC).", "Together these used 35 vCPU-minutes."]}}